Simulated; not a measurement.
{"formula": "Mn2RhTe6", "space_group": "P-31m", "property": "magnetic moments under pressure", "method": {"name": "r²SCAN+rVV10, from cells of slightly less and more volume with the shape and atoms relaxed, at 0 K", "program": "dft", "known_error": "In our tests of r²SCAN on three strongly magnetic metals, the net moment's fall with pressure was within 12% of the measured one in two of them, but three times too small in YFe₂, and in 29 crystals whose d ln m/d ln V was 1 or more, another meta-GGA found no magnetic order in half, and typically differed by a factor of two in the rest."}, "notes": ["Its molecules, chains or layers are only weakly bound to one another, so the modulus, and any slope per GPa, is rough.", "The values leave out spin–orbit coupling.", "The remaining notes are on the crystal's structure and ground state.", "r²SCAN+rVV10 can give a metal moments that are too large, or that the real one lacks, and can choose the wrong order."], "values": {"log_moment_slope_with_log_volume": 0.66, "hydrostatic_bulk_modulus_GPa": 36.8}, "structure": {"cell": {"a": 6.844, "c": 5.699}, "sites": [["Mn", "2c", "1/3", "2/3", 0], ["Rh", "1a", 0, 0, 0], ["Te", "6k", 0.3286, 0, 0.2497]], "relaxed_in": "r²SCAN+rVV10", "starting_structure": "a calculated one from the Alexandria database"}, "ground_state": {"method": "r²SCAN+rVV10", "program": "dft", "energy_above_hull_meV_per_atom": 26, "magnetic_order": "antiferromagnetic"}, "notes_on_the_results": {"notes": ["With 2% less and more volume (steps of 0.02 in ln V), and the shape and atoms relaxed, in the same magnetic order, the pressure changes by +0.80 and −0.68 GPa, which is a bulk modulus of 36.8 GPa. Each 1% of volume changes a by 0.16% and c by 0.67%.", "The integral of the spin density's size, which is 1.00 μB per atom, changes by −1.34% when squeezed and by +1.29% when stretched, so d ln m/d ln V is 0.66."]}, "run_times": {"this_property": ["r²SCAN+rVV10 relaxation in a fixed cell, 5 runs (18 atoms, 320 k-points, spin-polarised): from 30 s (1 step) to 44 s (3 steps) on 16 vCPUs (AMD EPYC), summing to 3.1 min."]}}